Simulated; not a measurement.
{"formula": "CoO", "space_group": "R-3m", "property": "the elastic constants, and the bulk, shear and Young's moduli", "method": {"name": "small strains, starting from the crystal as relaxed in vdW-DF-cx", "program": "VASP 6.6.1", "run_in": "vdW-DF-cx", "as_run": ["VASP strained the relaxed crystal, in vdW-DF-cx."], "by_quantity": ["bulk modulus: vdW-DF-cx, Hill's mean"], "in_general": "The cell is strained slightly along each independent direction, its atoms are relaxed, and the elastic constants are read from the stresses, in the ground state's own method and magnetic order. The moduli are Hill's means for a dense polycrystal at 0 K. They say how a perfect crystal gives at first, and nothing of when it yields or breaks. Our DFT code, VASP or ABINIT gives the forces and stresses, and our own scripts fit the constants to them. Outside our DFT code they also relax the atoms, and they correct VASP's stress for its cutoff.", "caveats": ["The ground state's runs didn't search the filling of the open d or f shell, so a state of lower energy, perhaps with a gap, may have been missed."]}, "notes": ["VASP strained the relaxed crystal, in vdW-DF-cx."], "structure": {"cell": {"a": 2.765, "c": 8.013}, "sites": [["Co", "3a", 0, 0, 0], ["O", "3b", 0, 0, 0.5]], "relaxed_in": "vdW-DF-cx", "starting_structure": "a measured one from the Crystallography Open Database"}, "values": {"bulk_modulus_in_GPa": 213, "shear_modulus_in_GPa": 87, "Young's_modulus_in_GPa": 230}, "notes_on_the_results": {"notes": ["Elastic constants in GPa (atoms relaxed under strains of about 2%, x along a and y in the plane of a and b): C₁₁ = 287, C₁₂ = 119, C₁₃ = 195, C₃₃ = 422, C₄₄ = 109, C₁₄ = −31.5.", "A polycrystal, by Hill's mean: bulk modulus 213 GPa, shear modulus 87.1 GPa, Young's modulus 230 GPa, Poisson's ratio 0.32."]}, "run_times": {"this_calculation": ["The learned potential PET-OMat, finite-difference Hessian to precondition DFT's relaxation, 5 runs (4 atoms): 1 s each on 4 vCPUs (AMD EPYC), summing to 5 s.", "VASP, vdW-DF-cx relaxation in a fixed cell for the elastic constants, 5 runs (4 atoms, 27×27×27 k-mesh, spin-polarised, 1 step): 12 min to 1.8 h each on 16 vCPUs, summing to 6.0 h.", "Together these used 96 vCPU-hours."]}}